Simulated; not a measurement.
{"formula": "Ba2LaMnTe5", "space_group": "Cmc2_1", "property": "relaxed structure and formation energy", "method": {"name": "r²SCAN+rVV10", "program": "dft"}, "notes": ["A learned potential took the relaxation's first steps, and DFT finished it. No distortion of lower symmetry was looked for, except any that an order of spins or orbitals brings, so the crystal may be unstable against one.", "The values with spin–orbit coupling rest on a further run, with no atom moved and the spins started along c. All the others leave it out.", "The hull is built from a list of measured and predicted phases of these elements, in the same method. Most of those were relaxed by a learned potential and then loosely by DFT, which in a few left the potential's cell as it was.", "In our tests the cohesive energies of 22 transition metals missed by 0.4 eV per atom on average, and a compound carries its elements' errors in proportion.", "A label such as Ba1 counts that element's sites, in the structure's order.", "Our list of phases has no other structure of this formula, so none was compared.", "Its gap is called direct or indirect in the zone of the magnetic cell, which is twice as large as the crystal's primitive cell and folds its bands.", "Without a U, the gap in r²SCAN+rVV10 of a compound with moments on an open d shell can be several times too narrow.", "r²SCAN+rVV10 can choose the wrong magnetic order, or give one to a crystal that really has none."], "caution": "Some of these results are doubtful; see the notes after them.", "structure": {"cell": {"a": 4.728, "b": 19.282, "c": 14.367}, "sites": [["Ba", "4a", 0, 0.1274, 0], ["Ba", "4a", 0, 0.1182, 0.3399], ["La", "4a", 0, 0.183, 0.6766], ["Mn", "4a", 0, 0.4574, 0.075], ["Te", "4a", 0, 0.0162, 0.6619], ["Te", "4a", 0, 0.3159, 0.3294], ["Te", "4a", 0, 0.3225, 0.0161], ["Te", "4a", 0, 0.3432, 0.6712], ["Te", "4a", 0, 0.5111, 0.9054]], "relaxed_in": "r²SCAN+rVV10", "before_relaxation": {"source": "a calculated one from the Alexandria database", "space_group": "Cmc2_1", "cell": {"a": 4.668, "b": 20.256, "c": 14.318}, "sites": [["Ba", "4a", 0, 0.1187, 0], ["Ba", "4a", 0, 0.1246, 0.3525], ["La", "4a", 0, 0.1958, 0.6895], ["Mn", "4a", 0, 0.4401, 0.0784], ["Te", "4a", 0, 0.0317, 0.6639], ["Te", "4a", 0, 0.306, 0.3408], ["Te", "4a", 0, 0.3123, 0.0283], ["Te", "4a", 0, 0.3501, 0.6748], ["Te", "4a", 0, 0.4999, 0.9176]]}}, "values": {"formation_energy_eV_per_atom": -1.552, "energy_above_hull_meV_per_atom": 73, "cohesive_energy_eV_per_atom": 4.29, "band_gap_eV": 0.41, "gap_is_direct": true, "least_direct_gap_eV": 0.41, "density_g_per_cm3": 5.61, "volume_Å3_per_atom": 36.38, "magnetic_order": "antiferromagnetic", "kind_of_order_is_decided_in_this_method": true, "net_moment_μB_per_formula_unit": 0.0, "formation_energy_with_spin_orbit_eV_per_atom": -1.548, "band_gap_with_spin_orbit_eV": 0.35, "dimensions_of_bonding": 3, "is_polar": true, "nearest_neighbours_Å": {"Mn–Te": 2.65, "La–Te": 3.09, "Ba–Te": 3.46}, "neighbours": {"Ba1": "8 Te at 3.46 to 3.77 Å", "Ba2": "8 Te at 3.47 to 3.81 Å", "La": "6 Te at 3.09 to 3.30 Å [LaTe₆ octahedron, angles 86 to 94°]", "Mn": "4 Te (1 at 2.65, 2 at 2.72 and 1 at 2.73 Å) [MnTe₄ tetrahedron, angles 95 to 121°]", "Te1": "2 Mn at 2.72 Å (121° apart), 1 La at 3.22 Å and 2 Ba at 3.62 and 3.64 Å", "Te2": "2 La at 3.23 Å (94° apart) and 3 Ba (2 at 3.58 and 1 at 3.81 Å)", "Te3": "1 Mn at 2.73 Å, 2 La at 3.30 Å and 3 Ba (2 at 3.65 and 1 at 3.77 Å)", "Te4": "1 La at 3.09 Å and 4 Ba (2 at 3.46 and 2 at 3.47 Å)", "Te5": "1 Mn at 2.65 Å and 4 Ba (2 at 3.53 and 2 at 3.56 Å)"}, "shortest_distances_of_other_pairs_Å": {"La–Mn": 3.88}, "lowest_mixture_of_other_formulas": [{"formula": "Ba2MnTe3", "space_group": "Pnma", "share_of_atoms": 0.667, "formation_energy_eV_per_atom": -1.617, "structure_is_from": "the Materials Project"}, {"formula": "LaTe2", "space_group": "P4bm", "share_of_atoms": 0.333, "formation_energy_eV_per_atom": -1.642, "structure_is_from": "the Materials Project"}], "energy_above_that_mixture_meV_per_atom": 73}, "notes_on_the_results": {"notes": ["Through its 8 Te, Ba1 shares faces with 3 Ba, edges with 3 Ba, 3 La and 2 Mn, and corners with 4 Ba, 3 La and 1 Mn. Through its 8 Te, Ba2 shares faces with 3 Ba, edges with 3 Ba, 3 La and 2 Mn, and corners with 4 Ba, 3 La and 2 Mn. Through its 6 Te, La shares edges with 6 Ba, 2 La and 2 Mn, and corners with 6 Ba. Through its 4 Te, Mn shares edges with 4 Ba and 2 La, and corners with 3 Ba and 2 Mn (Mn–Te–Mn 121°).", "The formation energy is relative to bcc Ba, double hcp La, antiferromagnetic δ-Mn (lower in r²SCAN+rVV10 than its usual form) and trigonal Te.", "Against the structure on which the magnetic orders were first compared, the lowest one's relaxation strains the crystal by up to 1.6% and shifts atoms by up to 0.14 Å.", "Spin–orbit coupling changes the gap by at most a third, and on average narrows the direct gaps by under a third of the least one, so the bands are taken not to be inverted by it. Its band edges weren't searched for again with spin–orbit coupling, so its gap with that may be too wide."], "on_the_method": {"known_error": "On compounds with a large volume per atom in our tests, it missed measured formation enthalpies by 0.06 eV per atom and volumes by 1.7% on average. Its competing phases and elements may have used any of our builds. Put on one zero, their energies agreed within 0.13 meV per atom in nine of ten, but about one magnetic run in fifty ended in another state."}}, "run_times": {"relaxation_and_ground_state": ["The learned potential PET-OMat, first guess at the structure, which DFT may not use (18 atoms): 8 s on 4 vCPUs (Intel Xeon).", "r²SCAN+rVV10 single point (18 atoms, 20 k-points, spin-polarised): 64 s on 4 vCPUs (Intel Xeon).", "r²SCAN+rVV10 single point, 12 runs (spin-polarised, light settings): from 26 s (18 atoms, 80 k-points) to 3.7 min (72 atoms, 24 k-points) on 16 vCPUs (AMD EPYC), summing to 15 min.", "r²SCAN+rVV10 relaxation, 8 runs (spin-polarised): from 60 s (18 atoms, 144 k-points, 2 steps) to 17 min (72 atoms, 18 k-points, 9 steps) on 16 vCPUs (AMD EPYC), summing to 30 min.", "r²SCAN+rVV10 relaxation (72 atoms, 40 k-points, spin-polarised, 2 steps): 4.4 min on 32 vCPUs (AMD EPYC).", "r²SCAN+rVV10 single point with band energies, 3 runs (36 atoms, spin-polarised): from 55 s (12 k-points, bands at 13 k-points) to 4.7 min (80 k-points, bands at 60 k-points) on 16 vCPUs (AMD EPYC), summing to 9.8 min.", "r²SCAN+rVV10+SOC single point with band energies (36 atoms, 12 k-points, bands at 13 k-points): 3.6 min on 16 vCPUs (AMD EPYC).", "Together these used 18 vCPU-hours."]}}